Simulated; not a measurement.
{"material": "amorphous In₃₄Sn₂₉Zn₂₉Zr₈ oxide", "family": "amorphous oxide semiconductors", "design": {"base": "In", "second": "Zn", "second_percent": 29, "third": "Sn", "third_percent": 29, "fourth": "Zr", "fourth_percent": 8}, "nominal_atomic_percent": {"In": 13.39, "O": 60.63, "Sn": 11.42, "Zn": 11.42, "Zr": 3.15}, "method": "One cell of this glass, which learned potentials quenched from the melt and DFT then relaxed. One cell's values scatter about the glass's. Springs kept the hot anions from pairing. So fast a quench leaves more disorder than a real glass has, and the composition may really crystallise or unmix. VASP then calculated the cells in r²SCAN+rVV10 at one k-point, without spin. A cell counts as relaxed if no force is over 0.15 eV/Å. A learned potential proposes how the ions follow a strain or a field, and directions in which it slides are pinned. That can leave one cell's modulus a fifth too high. The moduli are Voigt's averages, an upper bound. Neighbours are counted within 1.32 times the cation's usual distance to its three nearest anions, and their means are over the cations. The mean bond length averages each kind of bond's median. The formation energy is from the elements' crystals and molecules, whose runs had their own cutoff and k-meshes, with no correction. The electrons' responses are plain r²SCAN's. ε∞ is from our DFT code, by perturbation theory on a 3×3×3 mesh, with the cells as VASP had relaxed them. The ions' part of κ is VASP's, with Born charges from a finite field at one k-point. The spectrum is VASP's, of independent electrons on a 3×3×3 mesh, with the empty bands raised by HSE06's shift. Tauc's line is fitted where α is 30,000 to 200,000 per cm, and no gap is given where it ends well below the cells' lowest transitions. The index is at 633 nm, from our DFT code's ε∞, with that spectrum's dispersion.", "check_against_measurements": {"summary": "Against measurements on dense films and bulk glasses of oxides and oxynitrides, this method's mean error, and its root-mean-square error in a change, were: density 1% low and 5% (45 cases); Young's modulus 18% low and 21% (29 cases); index 1% high and 3% (34 cases); dielectric constant κ 3% low and 37% (76 cases); Tauc gap 13% low and 23% (31 cases, and 1 with no value). Over amorphous materials of all sorts, they were 1% high and 2% for 50 bond lengths, and 1% high and 13% for 53 coordination numbers. No formation energy or thermal conductivity was compared. Those cases had ε∞ from VASP's finite field at one k-point, so the index and κ with our DFT code's ε∞ haven't been compared with measurements.", "properties": {"density": {"bar": "met", "least_change_taken_as_resolved": "12%"}, "Young's modulus": {"bar": "missed, with an error in a change of 21% (23% among films), against a bar of 11% and 64% for predicting no change", "least_change_taken_as_resolved": "26%"}, "refractive index": {"bar": "missed, with an error in a change of 4.1% among films, against a bar of 3.5% and 19% for predicting no change", "least_change_taken_as_resolved": "7%"}, "dielectric constant κ": {"bar": "missed, with an error in a change of 37% (45% among films), against a bar of 15% and 90% for predicting no change", "least_change_taken_as_resolved": "57%"}, "mean bond length": {"bar": "missed, with an error in a change of 2.7% among films, against a bar of 2% and 22% for predicting no change", "least_change_taken_as_resolved": "4%"}, "mean coordination number": {"bar": "missed, with an error in a change of 13% (15% among films), against a bar of 10% and 69% for predicting no change", "least_change_taken_as_resolved": "17%"}}}, "atoms_in_the_cell": {"In": 14, "O": 63, "Sn": 12, "Zn": 12, "Zr": 3}, "density_g_per_cm3": 6.525, "youngs_modulus_gpa": 125.846, "mean_coordination": 5.512, "mean_bond_length_angstrom": 2.1, "formation_energy_ev_per_atom": -1.892, "static_dielectric_constant": 17.37, "refractive_index": 2.155, "bulk_modulus_gpa": 123.229, "shear_modulus_gpa": 47.318, "electronic_dielectric_constant": 4.421, "hse06_gap_between_levels_at_gamma_ev": 2.497, "failures": [], "structure_from_the_learned_potential": {"cubic_cell_side_angstrom": 10.916, "positions_angstrom": {"In": [[0.539, 8.558, 7.373], [6.066, 5.632, 9.112], [0.76, 5.743, 8.743], [5.458, 8.17, 0.324], [10.587, 10.678, 10.492], [3.444, 7.701, 8.178], [1.537, 2.692, 5.253], [7.081, 2.847, 2.573], [0.916, 3.231, 10.692], [5.209, 2.718, 10.743], [5.189, 0.073, 2.207], [5.011, 0.035, 8.283], [3.163, 10.214, 5.486], [5.175, 5.444, 2.736]], "O": [[6.867, 7.584, 9.669], [8.937, 1.734, 3.741], [2.539, 7.504, 0.699], [9.85, 9.883, 3.449], [6.361, 1.451, 1.103], [8.815, 4.723, 4.833], [0.916, 3.43, 2.059], [8.188, 0.14, 6.03], [8.833, 10.089, 9.404], [3.161, 1.039, 1.616], [2.899, 5.799, 9.156], [9.871, 3.56, 9.943], [5.001, 7.537, 2.568], [6.504, 2.352, 4.513], [0.509, 7.82, 9.417], [9.063, 0.402, 1.131], [9.423, 7.801, 7.562], [3.231, 7.368, 4.634], [4.087, 0.932, 9.92], [2.115, 9.529, 3.743], [0.98, 5.434, 0.026], [9.91, 7.093, 4.735], [1.684, 6.7, 6.998], [9.628, 8.702, 0.54], [5.01, 6.108, 0.123], [1.217, 9.72, 0.927], [0.503, 1.397, 0.594], [1.248, 4.752, 4.642], [3.222, 2.612, 4.056], [8.885, 3.171, 1.555], [4.806, 6.403, 7.474], [3.055, 3.903, 6.447], [3.068, 3.522, 0.104], [4.217, 9.113, 9.607], [6.884, 10.182, 3.527], [9.895, 5.788, 1.87], [1.265, 3.455, 8.615], [5.252, 9.911, 6.497], [1.471, 10.577, 9.372], [5.046, 3.655, 8.87], [7.044, 4.235, 10.433], [0.592, 1.152, 3.659], [2.337, 1.048, 6.341], [0.148, 9.913, 5.871], [7.336, 5.511, 7.395], [6.753, 9.738, 0.838], [5.027, 3.454, 1.921], [5.37, 1.669, 6.709], [9.487, 6.33, 10.273], [7.214, 6.961, 4.943], [8.258, 2.708, 7.271], [7.205, 5.02, 2.455], [4.571, 0.169, 4.185], [10.535, 2.213, 6.0], [2.528, 9.278, 7.232], [4.784, 5.011, 4.79], [7.81, 7.756, 2.433], [3.993, 9.502, 1.374], [0.951, 7.326, 2.674], [3.039, 5.231, 2.262], [10.361, 1.101, 8.486], [6.806, 0.959, 9.005], [10.251, 4.983, 7.414]], "Sn": [[10.268, 1.896, 2.184], [2.79, 5.672, 5.515], [3.001, 3.038, 2.182], [6.271, 0.38, 5.297], [9.951, 0.387, 4.952], [3.06, 5.625, 0.231], [8.432, 9.607, 2.07], [8.589, 6.19, 3.421], [10.134, 3.034, 7.952], [2.9, 10.382, 10.761], [2.947, 7.977, 2.7], [8.792, 4.722, 0.308]], "Zn": [[0.708, 5.273, 2.893], [3.211, 3.911, 8.329], [1.676, 0.008, 2.482], [1.252, 0.634, 7.768], [8.365, 2.946, 5.318], [4.655, 3.015, 5.339], [7.477, 0.362, 10.711], [6.5, 2.723, 7.953], [6.394, 8.276, 3.806], [0.172, 8.523, 4.151], [8.494, 0.486, 7.935], [5.936, 6.036, 6.013]], "Zr": [[8.765, 8.056, 9.49], [8.934, 6.148, 6.377], [0.313, 7.405, 0.643]]}}, "structure_relaxed_by_dft": {"cubic_cell_side_angstrom": 10.907, "positions_angstrom": {"In": [[0.542, 8.559, 7.373], [6.059, 5.631, 9.105], [0.741, 5.744, 8.739], [5.45, 8.167, 0.332], [10.579, 10.666, 10.48], [3.44, 7.696, 8.183], [1.548, 2.683, 5.254], [7.076, 2.853, 2.568], [0.918, 3.221, 10.682], [5.205, 2.708, 10.73], [5.189, 0.077, 2.206], [4.984, 0.05, 8.267], [3.159, 10.186, 5.48], [5.172, 5.445, 2.722]], "O": [[6.86, 7.572, 9.676], [8.922, 1.726, 3.74], [2.546, 7.496, 0.692], [9.84, 9.874, 3.447], [6.359, 1.455, 1.105], [8.805, 4.712, 4.819], [0.912, 3.421, 2.06], [8.18, 0.135, 6.024], [8.82, 10.08, 9.391], [3.162, 1.038, 1.61], [2.891, 5.795, 9.142], [9.862, 3.548, 9.935], [4.991, 7.537, 2.572], [6.49, 2.35, 4.503], [0.513, 7.832, 9.411], [9.053, 0.406, 1.132], [9.426, 7.784, 7.553], [3.212, 7.378, 4.636], [4.075, 0.942, 9.91], [2.105, 9.52, 3.74], [0.979, 5.425, 0.026], [9.911, 7.076, 4.726], [1.665, 6.691, 6.987], [9.615, 8.692, 0.531], [5.008, 6.098, 0.132], [1.211, 9.699, 0.926], [0.507, 1.385, 0.597], [1.246, 4.741, 4.638], [3.226, 2.606, 4.048], [8.89, 3.181, 1.564], [4.815, 6.419, 7.473], [3.056, 3.903, 6.439], [3.067, 3.517, 0.094], [4.219, 9.116, 9.601], [6.889, 10.18, 3.531], [9.888, 5.797, 1.855], [1.263, 3.442, 8.601], [5.259, 9.896, 6.499], [1.476, 10.567, 9.363], [5.045, 3.661, 8.866], [7.04, 4.234, 10.428], [0.59, 1.155, 3.662], [2.356, 1.039, 6.333], [0.145, 9.89, 5.859], [7.327, 5.476, 7.388], [6.74, 9.738, 0.839], [5.022, 3.456, 1.912], [5.363, 1.67, 6.706], [9.495, 6.316, 10.241], [7.217, 6.956, 4.942], [8.258, 2.69, 7.267], [7.199, 5.02, 2.455], [4.561, 0.153, 4.18], [10.543, 2.195, 6.01], [2.529, 9.269, 7.229], [4.771, 5.018, 4.772], [7.795, 7.75, 2.426], [3.989, 9.496, 1.376], [0.955, 7.307, 2.665], [3.027, 5.224, 2.263], [10.355, 1.092, 8.495], [6.784, 0.968, 9.0], [10.23, 4.971, 7.414]], "Sn": [[10.257, 1.892, 2.185], [2.779, 5.674, 5.514], [2.998, 3.032, 2.177], [6.262, 0.38, 5.292], [9.943, 0.385, 4.954], [3.057, 5.616, 0.227], [8.421, 9.6, 2.068], [8.583, 6.188, 3.41], [10.134, 3.02, 7.945], [2.899, 10.377, 10.755], [2.942, 7.977, 2.695], [8.789, 4.719, 0.302]], "Zn": [[0.712, 5.268, 2.89], [3.208, 3.901, 8.322], [1.67, 0.014, 2.483], [1.262, 0.652, 7.766], [8.344, 2.94, 5.313], [4.657, 3.022, 5.333], [7.471, 0.368, 10.696], [6.499, 2.743, 7.94], [6.385, 8.275, 3.814], [0.182, 8.519, 4.15], [8.472, 0.495, 7.929], [5.931, 6.014, 6.006]], "Zr": [[8.753, 8.052, 9.477], [8.926, 6.141, 6.364], [0.315, 7.4, 0.644]]}}, "run_times": ["r²SCAN response to a field in our DFT code, 4 runs (102 to 104 atoms): 31 to 39 s each on one H100."]}